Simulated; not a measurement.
{"formula": "Dy3WO6(BO3)", "space_group": "P6_3", "property": "orbital make-up of the electronic states", "method": {"name": "r²SCAN, with Löwdin's projections of the states", "program": "our DFT code", "known_error": "In our tests on 61 crystals, our DFT code and VASP agreed within 0.05 eV on a centre and 1 point on a share nine times in ten, but another choice of orbitals often changes a share by 10 to 60% of itself, and typically moves a centre by 0.1 eV, or by 0.3 for an early metal's d and 0.7 for a metal's p."}, "notes": ["Our DFT code projects the states on free atoms' orbitals, made orthogonal by Löwdin's method, and our own script averages over energy, so counts and shares are approximate.", "A shell's centre is the mean energy of the middle 80% of its filled states, over all its element's atoms, and its marks are the means around their 10% and 90% points. Its count includes its share of the bonds, so a formally empty shell has one too.", "What a shell has below the lowest energy that is counted, as in the 2s bands of N, O and F, is left out, so its count can be short.", "Energies are from the valence-band top, and states are counted down to −12 eV. A shell may have gaps between its marks, so its centre is a mean and needn't be a level. Weight in a distant band can pull a mark far out, and the centre too.", "The shares of the highest filled and the lowest empty state are means over any states that are degenerate with them. Those within 0.3 eV can differ, since a flatter band nearby can outweigh that state.", "The rest of the states lies in shells that aren't named, such as most elements' outer s, or in no orbital, as between the atoms. Most metals' empty p shells aren't projected on, so their neighbours' counts and shares take in part of that weight.", "The d shell of Dy is wide enough to take in part of the neighbours' states, so its weight in the filled states can be too high.", "These states are calculated without spin–orbit coupling, which would split W 5d.", "The remaining notes are on the crystal's structure and ground state.", "Dy is calculated as trivalent, with its 4f electrons held in the core, so their moment and levels are left out. Its PAW file is pslibrary's, regenerated with an added f projector that was set by agreement with VASP.", "The gap in r²SCAN is usually too narrow, but the 4f levels that are left out, above all Pr's and Tb's, can really lie inside a wide gap, and make the real one narrower still.", "The ground state's values with spin–orbit coupling are our DFT code's without it, plus the changes that VASP finds in r²SCAN, since our DFT code can't add it with our PAW files that hold 4f electrons in the core."], "values": {"filled_shells": {"Dy 5d": {"electrons_per_atom": 1.1, "centre_eV": -2.69, "lower_mark_eV": -4.9, "upper_mark_eV": -0.7}, "W 5d": {"electrons_per_atom": 3.0, "centre_eV": -4.09, "lower_mark_eV": -4.7, "upper_mark_eV": -2.5}, "B 2p": {"electrons_per_atom": 1.0, "centre_eV": -4.34, "lower_mark_eV": -5.5, "upper_mark_eV": -2.3}, "O 2p": {"electrons_per_atom": 4.9, "centre_eV": -2.1, "lower_mark_eV": -4.7, "upper_mark_eV": -0.4}}, "shares_within_0.3_eV_of_the_valence_band_top_percent": {"O 2p": 95, "Dy 5d": 3, "the rest": 2}, "shares_within_0.3_eV_of_the_conduction_band_bottom_percent": {"W 5d": 64, "O 2p": 21, "Dy 5d": 8, "the rest": 7}, "shares_of_the_highest_filled_state_percent": {"O 2p": 96, "Dy 5d": 2, "the rest": 2}, "shares_of_the_lowest_empty_state_percent": {"W 5d": 65, "O 2p": 18, "Dy 5d": 8, "B 2p": 1, "the rest": 8}}, "structure": {"cell": {"a": 8.443, "c": 5.335}, "sites": [["Dy", "6c", 0.083, 0.358, 0], ["W", "2b", "1/3", "2/3", 0.458], ["B", "2a", 0, 0, 0.3348], ["O", "6c", 0.0543, 0.182, 0.3444], ["O", "6c", 0.1328, 0.6183, 0.2234], ["O", "6c", 0.1974, 0.7321, 0.6661]], "relaxed_in": "r²SCAN", "starting_structure": "a calculated one from the Materials Project"}, "ground_state": {"method": "r²SCAN", "program": "our DFT code", "energy_above_hull_meV_per_atom": 9, "magnetic_order_without_4f_moments": "none"}, "run_times": {"this_property": ["Our DFT code, r²SCAN single point with density of states (28 atoms, 80 k-points, 704-point k-mesh for the density of states): 63 s on 16 vCPUs (AMD EPYC)."]}}